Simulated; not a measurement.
{"formula": "C16H24N2NiO10S2", "space_group": "P-1", "property": "electric field gradients and quadrupole couplings", "method": {"name": "r²SCAN+rVV10", "program": "our DFT code", "known_error": "In our tests on 74 crystals, none a known magnet or with a U, 83 quadrupole couplings lay typically 10% from the measured ones, but small ones can be far off, and in four salts with nearly degenerate d orbitals Fe's Mössbauer splittings were mostly 1.6 to 3 times too large."}, "notes": ["The gradients are for atoms at rest. Vzz is the tensor's principal value of largest size. A coupling is the size of eQVzz/h, for the isotope's tabulated quadrupole moment Q (Stone, IAEA, INDC(NDS)-0833, 2021). A site's number counts its element's sites in the structure's order.", "The gradient at Ni is less sure than the known error says. In our repeats of gradients over 0.3 × 10²¹ V/m² that passed our other checks, our DFT code's and VASP's sizes differed by over a quarter at 17 of 48 sites of Ni and 12 of 44 of Ir, against 4% of all others.", "The gradients are those of the magnetic state, whose order, uneven filling of the orbitals or slight distortion can give a site a gradient or an asymmetry that the structure's symmetry forbids. Where it makes a site's atoms differ, the largest is given. An NQR line leaves out the hyperfine field of that order, which would split it.", "Our tests had no ²H, and no ¹⁴N in a molecule. Where water or a CH₃, NH₃ or NH₄ group turns, a measured coupling is an average, and can be far smaller.", "The remaining notes are on the crystal's structure and ground state.", "Without a U, the gap in r²SCAN+rVV10 of a compound with moments on an open d shell can be several times too narrow.", "r²SCAN+rVV10 can choose the wrong magnetic order, or give one to a crystal that really has none."], "caution": "Some of these results are doubtful; see the notes after them.", "values": {"sites": {"N": {"Vzz_1e21_V_per_m2": 4.03, "asymmetry": 0.63, "Vzz_axis": "towards a neighbouring O", "isotope": "14N", "quadrupole_coupling_size_MHz": 1.99, "highest_NQR_line_MHz": 1.81}, "H1": {"Vzz_1e21_V_per_m2": 2.83, "asymmetry": 0.04, "isotope": "2H", "quadrupole_coupling_size_MHz": 0.195, "highest_NQR_line_MHz": 0.149}, "H2": {"Vzz_1e21_V_per_m2": 2.69, "asymmetry": 0.16, "isotope": "2H", "quadrupole_coupling_size_MHz": 0.186, "highest_NQR_line_MHz": 0.147}, "H3": {"Vzz_1e21_V_per_m2": 2.64, "asymmetry": 0.12, "isotope": "2H", "quadrupole_coupling_size_MHz": 0.183, "highest_NQR_line_MHz": 0.143}, "H4": {"Vzz_1e21_V_per_m2": 2.94, "asymmetry": 0.09, "isotope": "2H", "quadrupole_coupling_size_MHz": 0.203, "highest_NQR_line_MHz": 0.157}, "H5": {"Vzz_1e21_V_per_m2": 2.74, "asymmetry": 0.11, "isotope": "2H", "quadrupole_coupling_size_MHz": 0.189, "highest_NQR_line_MHz": 0.147}, "H6": {"Vzz_1e21_V_per_m2": 2.71, "asymmetry": 0.02, "isotope": "2H", "quadrupole_coupling_size_MHz": 0.188, "highest_NQR_line_MHz": 0.142}, "H7": {"Vzz_1e21_V_per_m2": 2.58, "asymmetry": 0.05, "isotope": "2H", "quadrupole_coupling_size_MHz": 0.178, "highest_NQR_line_MHz": 0.136}, "H8": {"Vzz_1e21_V_per_m2": 2.85, "asymmetry": 0.13, "isotope": "2H", "quadrupole_coupling_size_MHz": 0.197, "highest_NQR_line_MHz": 0.154}, "H9": {"Vzz_1e21_V_per_m2": 2.9, "asymmetry": 0.06, "isotope": "2H", "quadrupole_coupling_size_MHz": 0.201, "highest_NQR_line_MHz": 0.153}, "H10": {"Vzz_1e21_V_per_m2": 2.76, "asymmetry": 0.02, "isotope": "2H", "quadrupole_coupling_size_MHz": 0.191, "highest_NQR_line_MHz": 0.144}, "H11": {"Vzz_1e21_V_per_m2": 3.83, "asymmetry": 0.07, "isotope": "2H", "quadrupole_coupling_size_MHz": 0.265, "highest_NQR_line_MHz": 0.203}, "H12": {"Vzz_1e21_V_per_m2": 2.75, "asymmetry": 0.06, "isotope": "2H", "quadrupole_coupling_size_MHz": 0.19, "highest_NQR_line_MHz": 0.145}, "Ni": {"Vzz_1e21_V_per_m2": 1.66, "asymmetry": 0.17, "isotope": "61Ni", "quadrupole_coupling_size_MHz": 6.5, "highest_NQR_line_MHz": 3.27}, "C1": {"Vzz_1e21_V_per_m2": 3.14, "asymmetry": 0.07}, "C2": {"Vzz_1e21_V_per_m2": 3.97, "asymmetry": 0.47}, "C3": {"Vzz_1e21_V_per_m2": 2.29, "asymmetry": 0.45}, "C4": {"Vzz_1e21_V_per_m2": -3.07, "asymmetry": 0.1}, "C5": {"Vzz_1e21_V_per_m2": 2.71, "asymmetry": 0.33}, "C6": {"Vzz_1e21_V_per_m2": 2.69, "asymmetry": 0.14}, "C7": {"Vzz_1e21_V_per_m2": -1.86, "asymmetry": 0.52}, "C8": {"Vzz_1e21_V_per_m2": 1.05, "asymmetry": 0.76}, "O1": {"Vzz_1e21_V_per_m2": 25.7, "asymmetry": 0.27, "isotope": "17O", "quadrupole_coupling_size_MHz": 15.9, "highest_NQR_line_MHz": 4.7}, "O2": {"Vzz_1e21_V_per_m2": -12.6, "asymmetry": 0.44, "isotope": "17O", "quadrupole_coupling_size_MHz": 7.82, "highest_NQR_line_MHz": 2.26}, "O3": {"Vzz_1e21_V_per_m2": -10.9, "asymmetry": 0.7, "isotope": "17O", "quadrupole_coupling_size_MHz": 6.77, "highest_NQR_line_MHz": 1.88}, "O4": {"Vzz_1e21_V_per_m2": -11.3, "asymmetry": 0.99, "isotope": "17O", "quadrupole_coupling_size_MHz": 7.01, "highest_NQR_line_MHz": 1.86}, "O5": {"Vzz_1e21_V_per_m2": 10.8, "asymmetry": 0.81, "isotope": "17O", "quadrupole_coupling_size_MHz": 6.71, "highest_NQR_line_MHz": 1.83}, "S": {"Vzz_1e21_V_per_m2": -22.0, "asymmetry": 0.83, "isotope": "33S", "quadrupole_coupling_size_MHz": 36.9, "highest_NQR_line_MHz": 20.4}}}, "structure": {"cell": {"a": 4.741, "b": 8.497, "c": 13.005, "alpha": 86.84, "beta": 78.58, "gamma": 86.1}, "sites": [["N", "2i", 0.2704, 0.7272, 0.7078], ["H", "2i", 0.0749, 0.5708, 0.3296], ["H", "2i", 0.1121, 0.1405, 0.1607], ["H", "2i", 0.1566, 0.7695, 0.0962], ["H", "2i", 0.2075, 0.4148, 0.4834], ["H", "2i", 0.2066, 0.6703, 0.8666], ["H", "2i", 0.2173, 0.1666, 0.5826], ["H", "2i", 0.3026, 0.839, 0.2885], ["H", "2i", 0.3909, 0.0404, 0.1121], ["H", "2i", 0.3699, 0.5264, 0.1518], ["H", "2i", 0.3878, 0.3339, 0.6134], ["H", "2i", 0.4374, 0.7978, 0.0057], ["H", "2i", 0.4546, 1.0071, 0.3201], ["Ni", "1a", 0, 0, 0], ["C", "2i", 0.2576, 0.4856, 0.3201], ["C", "2i", 0.2653, 0.1361, 0.7906], ["C", "2i", 0.3329, 0.4, 0.4053], ["C", "2i", 0.3424, 0.6439, 0.7917], ["C", "2i", 0.4159, 0.2082, 0.5991], ["C", "2i", 0.4227, 0.4627, 0.2205], ["C", "2i", 0.4287, 0.7072, 0.6086], ["C", "2i", 0.4998, 0.1187, 0.6937], ["O", "2i", 0.0499, 0.8296, 0.7184], ["O", "2i", 0.049, 0.2273, 0.7878], ["O", "2i", 0.2304, 0.1086, 0.0917], ["O", "2i", 0.2305, 0.7862, 0.0191], ["O", "2i", 0.3077, 0.0549, 0.8726], ["S", "2i", 0.2972, 0.8262, 0.5136]], "relaxed_in": "r²SCAN+rVV10", "starting_structure": "a measured one from the Crystallography Open Database"}, "ground_state": {"method": "r²SCAN+rVV10", "program": "our DFT code", "energy_above_hull_meV_per_atom": 222, "magnetic_order": "ferromagnetic", "kind_of_order_is_decided_in_this_method": false}, "notes_on_the_results": {"notes": ["By Löwdin's projections, N's p orbital along the axis of Vzz holds 1.03 electrons, and the two across it 1.27 each on average. These counts move charge from anions to cations, so they compare only between sites with like neighbours, and to about 0.03 electron. In our tests such counts followed large changes of a gradient, but not always those of about 10%.", "Where the asymmetry is near 1, Vzz's sign and axis say little.", "The remaining notes are on the crystal's structure and ground state.", "The magnetic order is undecided, since the lowest states are too close to rank with confidence."]}, "run_times": {"this_property": ["Our DFT code, r²SCAN+rVV10 single point with electric field gradients (55 atoms, 96 k-points, spin-polarised): 91 s on 16 vCPUs (AMD EPYC).", "Our DFT code, r²SCAN+rVV10 single point (55 atoms, 96 k-points, spin-polarised): 1.8 min on 16 vCPUs (AMD EPYC).", "Together these used 53 vCPU-minutes."]}}